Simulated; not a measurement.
{"title": "Diffusion of C through NbO-type WN, as an interstitial", "series": ["C in conducting nitrides, between the sites", "Light impurities in NbO-type WN, between the sites"], "method": "Plane-wave PAW DFT in VASP 6.6.1, in a neutral periodic cell of the ideal crystal, of fixed size, with no spin–orbit coupling. The supercells have no spin, though PBEsol tested the guest's main structures for a moment. The learned potentials PET-OMat-S 1.0 and PET-MAD-S 1.6 proposed structures and shaped the optimiser's steps, and give none of the values. r²SCAN relaxed them with quicker settings: a coarse 2×2×2 k-mesh, a smearing of 0.2 eV, a cutoff of 400 eV, and softer PAW datasets, some with fewer semicore shells. Those also gave the guest's force constants, by central differences with the host held still. Its final energies are single points at 500 eV, with the recommended or harder datasets, on a 5×5×5 mesh in the coarse mesh's density (Harris's energy), extrapolated from a smearing of 0.1 eV to none. For those each structure was given any symmetry that it had within 0.1 Å, and stretched to those datasets' lattice, which was relaxed at 800 eV. r²SCAN+rVV10, PBEsol and RPBE gave single points at those structures on the coarse mesh, stretched to each one's own lattice (for r²SCAN+rVV10 only to first order, by the pressure), and take r²SCAN's correction for the mesh and its force constants. Each relaxed its own gases and elements.", "search": "Between them the potentials found 40 forms and tried 195 paths. r²SCAN's runs on those that could matter numbered 52 for single points, 1 for relaxations and 10 for searches for saddles. Each new saddle that converged was followed down to its ends. Twenty random cases were searched again, harder and from another seed but with the same potentials. They gave no path that was over 0.02 eV (1%) lower. The guest may push out a host atom that stays near, but the crystal has no other defect. In a real film, grain boundaries are often much faster than the lattice.", "definitions": "A migration barrier is the highest saddle of the lowest path found on which the guest can travel without end in those directions, over its lowest form. Directions are on the conventional cell's three axes. The diffusivity is a lone interstitial's, from harmonic transition-state theory for each hop found, summed over the crystal's network of them. It counts only the guest's own vibrations, and leaves out the host's, tunnelling, recrossing, expansion, melting and changes of phase. The theory fails where a barrier is under a few kT, and an error of 0.1 eV is 0.75 decades at 400 °C. The activation energy and D₀ are those of the tangent to ln D against 1/kT. The permeability is the interstitials' steady flux times a film's thickness, with 1 bar of each named gas on one side and no guest on the other. It assumes a dilute solution, surfaces in equilibrium with the gases, and that no compound of the guest forms, so under a reactive gas it's only a coefficient, to be scaled down to the guest's real activity. A relaxation volume is the defect's swelling of the crystal at a fixed shape: the rise in the cell's pressure times its volume, over the bulk modulus for an even scaling of the perfect crystal. A free crystal's can differ much where the crystal is anisotropic or its atoms shift under pressure, and a small one even in sign. The strain energy is roughly what the even swelling would release, and hasn't been taken off.", "known_errors": "The main method was set against measurements of B, C, N or O in compounds: 1 of its activation energies was off by 8% (0.17 eV too high). That had too few cases for a verdict. Any other quantity here is unchecked. In tests, a still finer mesh moved barriers by up to 0.04 eV (3%) in eight cases, harder datasets at 600 eV by up to 0.01 eV (1%) in six, and a self-consistent density by as much in five. The fine mesh's own correction can be 0.2 eV (about 10%), so the path that the coarse one chose may not be quite the lowest. The cell's size wasn't tested. Relaxation volumes come from the coarse mesh, and were up to 12% off for five interstitials, and probably about 20% for copper's vacancy, though one doubtful test gave 50%. A hop that seemed to lie well under the highest had only one single point, which can miss its top.", "doubts": ["Some of these results are doubtful; see the notes after them."], "host": {"name": "NbO-type WN", "structure": "NbO type, which is rock salt with ordered vacancies on a quarter of both sites", "space_group": "Pm-3m (221)", "r²SCAN lattice constants, Å": [4.107, 4.107, 4.107], "r²SCAN bulk modulus, under a uniform stretch with no relaxation, GPa": 372, "supercell": "96 sites, about 12 Å or more from their images", "formation energy, eV per atom": {"r²SCAN": -0.45, "r²SCAN+rVV10": -0.51, "PBEsol": -0.54, "RPBE": -0.23}, "r²SCAN mean Bader charges, e": {"W": 1.46, "N": -1.46}}, "traps": "In r²SCAN, the N vacancy binds this guest by 1.09 eV. In r²SCAN, the W vacancy binds this guest by 1.07 eV. Such traps lower the effective diffusivity, but not the steady permeation by interstitials.", "values": {"migration barrier in all three dimensions, eV": {"static": {"r²SCAN": 5.69, "r²SCAN+rVV10": 5.77, "PBEsol": 5.54, "RPBE": 5.23}, "with zero-point energies": {"r²SCAN": 5.68, "r²SCAN+rVV10": 5.76, "PBEsol": 5.53, "RPBE": 5.22}}, "agreement": "r²SCAN, r²SCAN+rVV10, PBEsol and RPBE put the lowest static barrier from 5.23 to 5.77 eV, a spread of 9% of r²SCAN's value.", "diffusivity": {"log₁₀ D, with D in m²/s": {"100 °C": {"r²SCAN": -81.9, "r²SCAN+rVV10": -83.0, "PBEsol": -79.9, "RPBE": -75.8}, "400 °C": {"r²SCAN": -47.6, "r²SCAN+rVV10": -48.3, "PBEsol": -46.6, "RPBE": -44.3}, "800 °C": {"r²SCAN": -31.8, "r²SCAN+rVV10": -32.1, "PBEsol": -31.1, "RPBE": -29.6}}, "activation energy at 400 °C, eV": {"r²SCAN": 5.69, "r²SCAN+rVV10": 5.77, "PBEsol": 5.54, "RPBE": 5.23}, "log₁₀ D₀ at 400 °C, with D₀ in m²/s": {"r²SCAN": -5.0, "r²SCAN+rVV10": -5.0, "PBEsol": -5.1, "RPBE": -5.1}}, "log₁₀ of the permeability, in atoms m⁻¹ s⁻¹": {"under CH₄ and H₂": {"100 °C": {"r²SCAN": -63.8, "r²SCAN+rVV10": -63.0, "PBEsol": -61.5, "RPBE": -60.7}, "400 °C": {"r²SCAN": -22.8, "r²SCAN+rVV10": -22.4, "PBEsol": -21.5, "RPBE": -21.1}, "800 °C": {"r²SCAN": -3.5, "r²SCAN+rVV10": -3.3, "PBEsol": -2.8, "RPBE": -2.5}}}}, "the lowest form, in r²SCAN": {"form": "The guest lies 2.05 Å from the nearest site, which is one of W.", "guest's nearest atoms' distances, Å": {"W": [2.16, 2.16, 2.16, 2.16, 2.16, 2.16]}, "guest's Bader charge, e": -1.51, "guest's Bader volume, Å³": 9.3, "quanta of the guest's vibrations, meV": [81, 81, 81], "relaxation volume, Å³": 4.1, "strain energy of the fixed cell, eV": 0.02, "atoms around the guest (x y z from it, Å)": "W 0.00 -2.16 0.00; W -2.16 0.00 0.00; W 0.00 0.00 2.16; W 0.00 0.00 -2.16; W 2.16 0.00 0.00; W 0.00 2.16 0.00; N -2.06 -2.06 0.00; N 0.00 -2.06 2.06; N -2.06 0.00 2.06; N 2.06 0.00 -2.06; N 2.06 2.06 0.00; N 0.00 2.06 -2.06; N 0.00 -2.06 -2.06; N 2.06 -2.06 0.00; N 2.06 0.00 2.06; N -2.06 0.00 -2.06; N 0.00 2.06 2.06; N -2.06 2.06 0.00"}, "the highest saddle for travel in all three dimensions, in r²SCAN": {"on a hop in which": "the guest moves 2.0 Å", "form": "The guest lies 1.43 Å from the nearest site, which is one of N.", "guest's nearest atoms' distances, Å": {"N": [1.38]}, "guest's Bader charge, e": -0.33, "guest's Bader volume, Å³": 6.7, "quanta of the guest's vibrations across the path, meV": [89, 142], "relaxation volume, Å³": 10.2, "strain energy of the fixed cell, eV": 0.11, "atoms around the guest (x y z from it, Å)": "N -0.96 0.96 -0.19; W -1.24 -1.37 -0.34; W 1.37 1.24 -0.34; W 0.97 -0.97 1.70; N -1.07 -1.16 1.83; N 1.16 1.07 1.83; W 1.03 -1.03 -2.24; N 1.10 1.03 -2.32; N -1.03 -1.10 -2.32; W -3.07 0.98 -0.25; W -0.98 3.07 -0.25; W 1.09 -3.12 -0.25; W 3.12 -1.09 -0.25; N -1.02 -3.25 -0.28; N 3.25 1.02 -0.28"}, "path": {"about": "These hops can be repeated without end, with any steps between forms that differ by under 0.35 Å, which are taken to have no barrier and aren't listed. Energies here are r²SCAN's with the quicker settings, which can be 0.1 eV or more off, over form A, which is the lowest. A form with no energy wasn't fully relaxed in DFT, and its shape may be a learned potential's. A is in none of these hops, so the barrier includes their forms' height over it, and reaching them from A may cost more.", "forms": {"A": {"energy, eV": 0.0, "form": "The guest lies 2.05 Å from the nearest site, which is one of W.", "guest's nearest atoms' distances, Å": {"W": [2.16, 2.16, 2.16, 2.16, 2.16, 2.16]}}, "B": {"energy, eV": null, "form": "The guest lies 1.7 Å from the nearest site, which is one of N.", "guest's nearest atoms' distances, Å": {"N": [1.39, 1.39, 1.39]}}, "C": {"energy, eV": null, "form": "The guest lies 1.55 Å from the nearest site, which is one of N.", "guest's nearest atoms' distances, Å": {"N": [1.36, 1.37]}}, "D": {"energy, eV": null, "form": "The guest lies 1.41 Å from the nearest site, which is one of N.", "guest's nearest atoms' distances, Å": {"N": [1.29]}}, "E": {"energy, eV": null, "form": "The guest is on a site of N, 0.59 Å from its centre. Site with no atom of its own within 0.7 Å: N (0.6 Å from the guest). An atom of N (1.2 Å from the guest) lies off the sites, or shares one.", "guest's nearest atoms' distances, Å": {"N": [1.19]}}}, "hops": [{"from": "B", "to": "C", "top, eV": null, "note": "No saddle was shown to join these forms. The path is a learned potential's or a straight one, which DFT checked only by single points."}, {"from": "C", "to": "D", "in which": "an atom of N moves 0.55 Å", "top, eV": 5.4}, {"from": "D", "to": "E", "in which": "the guest moves 1.18 Å", "top, eV": 5.64}, {"from": "E", "to": "D", "in which": "the guest moves 1.18 Å", "top, eV": 5.64}, {"from": "D", "to": "C", "in which": "an atom of N moves 0.55 Å", "top, eV": 5.4}, {"from": "C", "to": "B", "top, eV": null, "note": "No saddle was shown to join these forms. The path is a learned potential's or a straight one, which DFT checked only by single points."}]}, "notes_on_the_results": {"doubts": ["So high a barrier has many rival paths, and may be too high."]}, "run_times": ["a perfect crystal, relaxed in r²SCAN in VASP, 4 runs (1 to 6 atoms): 68 to 415 s each on 32 vCPUs (AMD EPYC).", "a perfect crystal, relaxed in PBEsol in VASP, 3 runs (1 to 6 atoms): 49 to 109 s each on 32 vCPUs (AMD EPYC).", "a perfect crystal, relaxed in RPBE in VASP, 3 runs (1 to 6 atoms): 35 to 188 s each on 32 vCPUs (AMD EPYC, Intel Xeon).", "a perfect crystal, relaxed in r²SCAN+rVV10 in VASP, 3 runs (1 to 6 atoms): 68 to 269 s each on 32 vCPUs (AMD EPYC).", "a reference gas, relaxed in r²SCAN in VASP, with its vibrations, 3 runs (2 to 5 atoms): 197 to 443 s each on 16 vCPUs (AMD EPYC).", "a reference gas, relaxed in PBEsol in VASP, with its vibrations, 3 runs (2 to 5 atoms): 131 to 223 s each on 16 vCPUs (AMD EPYC).", "a reference gas, relaxed in RPBE in VASP, with its vibrations, 3 runs (2 to 5 atoms): 90 to 269 s each on 16 vCPUs (AMD EPYC, Intel Xeon).", "a reference gas, relaxed in r²SCAN+rVV10 in VASP, with its vibrations, 3 runs (2 to 5 atoms): 550 to 2,214 s each on 16 vCPUs (AMD EPYC).", "single points in r²SCAN and r²SCAN+rVV10 in VASP, with Bader charges by critic2, and r²SCAN's levels on the fine mesh, 7 runs (96 to 97 atoms): 1,765 to 12,190 s each on 32 vCPUs (AMD EPYC, Intel Xeon).", "a PBEsol single point in VASP, on the coarse mesh, 7 runs (96 to 97 atoms): 477 to 736 s each on 16 vCPUs (AMD EPYC, Intel Xeon).", "a RPBE single point in VASP, on the coarse mesh, 7 runs (96 to 97 atoms): 757 to 1,124 s each on 16 vCPUs (AMD EPYC, Intel Xeon).", "a search for forms and paths with the learned potential PET-OMat-S 1.0, which only proposes structures (97 atoms): 1,654 s on 8 vCPUs (AMD EPYC).", "a search for forms and paths with the learned potential PET-MAD-S 1.6, which only proposes structures (97 atoms): 1,857 s on 8 vCPUs (Intel Xeon).", "the choice of the next runs, with any further paths from the learned potential PET-OMat-S 1.0, 12 runs: 2 to 142 s each on 4 vCPUs (AMD EPYC, Intel Xeon).", "a r²SCAN single point in VASP, to screen a proposed structure, 52 runs (97 atoms): 405 to 1,199 s each on 16 vCPUs (AMD EPYC, Intel Xeon).", "a r²SCAN relaxation in VASP, with the guest's force constants (97 atoms): 1,593 s on 32 vCPUs (AMD EPYC).", "a r²SCAN search for a saddle in VASP, with the guest's force constants and a descent to its ends, 8 runs (97 atoms): 1,263 to 8,931 s each on 32 vCPUs (AMD EPYC, Intel Xeon).", "a r²SCAN search for a saddle in VASP, from an elastic band, with the guest's force constants and a descent to its ends, 2 runs (97 atoms): 6,064 to 22,208 s each on 32 vCPUs (AMD EPYC, Intel Xeon).", "PBEsol single points in VASP, with and without spin, 2 runs (97 atoms): 1,490 to 1,733 s each on 16 vCPUs (AMD EPYC)."]}